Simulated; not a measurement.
{"formula": "(CH3NH3)2NaRuBr6", "space_group": "C2/m", "property": "relaxed structure and formation energy", "method": {"name": "r²SCAN+rVV10", "program": "dft", "known_error": "On molecular and organic crystals with hydrogen in our tests, none with a Hubbard U, it put 14 formation energies 0.1 eV per atom below their measured enthalpies, and made volumes 5% too small, on average. Its competing phases and elements may have used any of our builds. Put on one zero, their energies agreed within 0.13 meV per atom in nine of ten, but about one magnetic run in fifty ended in another state."}, "notes": ["A learned potential took the relaxation's first steps, and DFT finished it. No distortion of lower symmetry was looked for, except any that an order of spins or orbitals brings, so the crystal may be unstable against one.", "The hull is built from a list of measured and predicted phases of these elements, in the same method. Most of those were relaxed by a learned potential and then loosely by DFT, which in a few left the potential's cell as it was.", "In our tests the cohesive energies of 22 transition metals missed by 0.4 eV per atom on average, and a compound carries its elements' errors in proportion.", "The formation energy leaves out zero-point energy, which matters with so much hydrogen, and in our tests those of compounds rich in N–H bonds lay 0.06 to 0.19 eV per atom below their measured enthalpies.", "An organic compound can lie far above the hull and still keep, since its bonds change only over high barriers.", "A label such as H1 counts that element's sites, in the structure's order.", "Our list of phases has no other structure of this formula, so none was compared.", "Without a U, the gap in r²SCAN+rVV10 of a compound with moments on an open d shell can be several times too narrow.", "The calculation leaves out spin–orbit coupling, which is strong on Ru, and can change or remove the moments, and with them the order and any gap.", "r²SCAN+rVV10 can choose the wrong magnetic order, or give one to a crystal that really has none."], "caution": "Some of these results are doubtful; see the notes after them.", "structure": {"cell": {"a": 12.766, "b": 7.308, "c": 7.12, "beta": 90.57}, "sites": [["Na", "2a", 0, 0, 0], ["Ru", "2c", 0, 0, 0.5], ["C", "4i", 0.3282, 0, 0.8797], ["N", "4i", 0.3416, 0, 0.6716], ["H", "4i", 0.405, 0, 0.9465], ["H", "4i", 0.4194, 0, 0.6371], ["H", "8j", 0.1914, 0.3868, 0.39], ["H", "8j", 0.215, 0.3782, 0.0808], ["Br", "4i", 0.1618, 0, 0.2969], ["Br", "8j", 0.0784, 0.2438, 0.7091]], "relaxed_in": "r²SCAN+rVV10", "before_relaxation": {"source": "a calculated one from the Open Quantum Materials Database", "space_group": "P-3m1", "cell": {"a": 7.429, "c": 7.236}, "sites": [["Na", "1a", 0, 0, 0], ["Ru", "1b", 0, 0, 0.5], ["C", "2d", "1/3", "2/3", 0.1277], ["N", "2d", "1/3", "2/3", 0.334], ["H", "6i", 0.4079, 0.5921, 0.3871], ["H", "6i", 0.4137, 0.5863, 0.0789], ["Br", "6i", 0.1602, 0.8398, 0.703]]}}, "values": {"formation_energy_eV_per_atom": -0.524, "energy_above_hull_meV_per_atom": 47, "cohesive_energy_eV_per_atom": 3.43, "band_gap_eV": 0.5, "gap_is_direct": false, "least_direct_gap_eV": 0.58, "density_g_per_cm3": 3.34, "volume_Å3_per_atom": 13.84, "magnetic_order": "ferromagnetic", "kind_of_order_is_decided_in_this_method": false, "net_moment_μB_per_formula_unit": 1.0, "dimensions_of_bonding": 1, "is_polar": false, "nearest_neighbours_Å": {"N–H": 1.02, "C–H": 1.09, "Ru–Br": 2.52, "Na–Br": 2.92}, "neighbours": {"Na": "6 Br (4 at 2.92 and 2 at 2.94 Å)", "Ru": "6 Br (4 at 2.52 and 2 at 2.53 Å) [RuBr₆ octahedron]", "C": "3 H at 1.09 Å and 1 N at 1.49 Å", "N": "3 H (2 at 1.02 and 1 at 1.03 Å) and 1 C at 1.49 Å", "H1 and H4": "1 C at 1.09 Å", "H2": "1 N at 1.03 Å, facing 2 Br at 2.81 Å (N–H···Br 131°)", "H3": "1 N at 1.02 Å, facing 1 Br at 2.90 Å (N–H···Br 115°)", "Br1 and Br2": "1 Ru at 2.52 to 2.53 Å and 1 Na at 2.92 to 2.94 Å"}, "shortest_distances_of_other_pairs_Å": {"Na–Ru": 3.56}, "lowest_mixture_of_other_formulas": [{"formula": "NH4Br", "space_group": "P-43m", "share_of_atoms": 0.5, "formation_energy_eV_per_atom": -0.6, "structure_is_from": "the Materials Project"}, {"formula": "CH4", "space_group": "I-43m", "share_of_atoms": 0.208, "formation_energy_eV_per_atom": -0.258, "structure_is_from": "the Materials Project"}, {"formula": "RuBr3", "space_group": "Pmmn", "share_of_atoms": 0.167, "formation_energy_eV_per_atom": -0.405, "structure_is_from": "the Materials Project"}, {"formula": "NaBr", "space_group": "Fm-3m", "share_of_atoms": 0.083, "formation_energy_eV_per_atom": -1.8, "structure_is_from": "the Materials Project"}, {"formula": "C", "share_of_atoms": 0.042}], "energy_above_that_mixture_meV_per_atom": 47}, "notes_on_the_results": {"notes": ["Another state ties with parallel spins, which are shown by convention.", "The crystal's relaxation began in space group P-3m1 with 24 atoms in the primitive cell, and didn't keep that symmetry.", "Through its 6 Br, Na shares faces with 2 Ru. Through its 6 Br, Ru shares faces with 2 Na. That count leaves out C and N.", "The strongest bonds, judged by their lengths, form chains and separate CH₃NH₃ groups, and the shortest contact between those is H–H at 2.38 Å. That joins two of one kind of part, and not parts of different kinds. Between atoms other than H it is N–Br at 3.46 Å.", "The formation energy is relative to bcc Na, hcp Ru, graphite, N₂ molecules, H₂ molecules and solid Br₂.", "The magnetic order is undecided, since the lowest states are too close to rank with confidence. The spins lie 7.1 Å or more apart and hardly couple, so they would be paramagnetic at all but the lowest temperatures.", "The starting structure's symmetry leaves electrons in a partly filled degenerate level, so strains that split it were tried too, and led to this state.", "The band gap is indirect, from the zone-boundary point k = (1, 0, 0) to the zone-boundary point k = (0, 0, 0.5). Both edges of the gap belong to the minority spin. The least direct gap within one spin lies at the zone-boundary point k = (1, 0, 0). Here k is in the reciprocal axes of the conventional cell."]}, "run_times": {"relaxation_and_ground_state": ["The learned potential PET-MAD, first guess at the structure, which DFT may not use (24 atoms): 14 s on 4 vCPUs (AMD EPYC).", "r²SCAN+rVV10 single point (24 atoms, 36 k-points, spin-polarised): 44 s on 4 vCPUs (Intel Xeon).", "r²SCAN+rVV10 single point, 3 runs (spin-polarised, light settings): from 9 s (24 atoms, 4×4×4 k-mesh) to 16 s (48 atoms, 32 k-points) on 16 vCPUs (Intel Xeon), summing to 35 s.", "r²SCAN+rVV10 relaxation, 2 runs (24 atoms, spin-polarised): 68 s (336 k-points, 2 steps) and 2.0 min (150 k-points, 8 steps) on 16 vCPUs (Intel Xeon).", "r²SCAN+rVV10 single point (24 atoms, 4×4×4 k-mesh, light settings): 13 s on 4 vCPUs (Intel Xeon).", "r²SCAN+rVV10 single point, 15 runs (spin-polarised): from 10 s (24 atoms, 36 k-points, light settings) to 70 s (48 atoms, 60 k-points) on 16 vCPUs, summing to 4.8 min.", "r²SCAN+rVV10 relaxation, 5 runs (spin-polarised): from 30 s (24 atoms, 120 k-points, 2 steps) to 96 s (48 atoms, 36 k-points, 11 steps) on 16 vCPUs (Intel Xeon), summing to 4.7 min.", "r²SCAN+rVV10 single point with band energies, 2 runs (24 atoms, 120 k-points, spin-polarised): 18 s (bands at 20 k-points) and 51 s (bands at 131 k-points) on 16 vCPUs (Intel Xeon).", "Together these used 3.9 vCPU-hours."]}}